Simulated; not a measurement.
{"formula": "Hf2Cu", "space_group": "I4/mmm", "property": "a structure, formation energy and energy above competing phases from up to four learned potentials", "method": {"name": "a look by learned potentials, starting from the crystal as relaxed in r²SCAN", "program": "UPET 0.3.1; MACE 0.3.16; ASE 3.30", "run_in": "the learned potential PET-MAD", "as_run": ["Learned potentials relaxed the crystal again, with its symmetry kept, so the structure and all values here come from their relaxations and not from DFT's. They give no moments and no gap. This is PET-MAD's structure."], "in_general": "Up to four learned potentials, and not DFT, relax the crystal, its elements and its likeliest competing phases: PET-MAD 1.6 and PET-OMATPES, which learned r²SCAN, and PET-OMat and MACE-MPA-0, which learned PBE. The first that suits it gives the values. None has dispersion or tells magnetic orders apart. For nine in ten dense, nonmagnetic crystals, volume was within 1% of r²SCAN's, and energy above competing phases within 25 meV per atom. ASE relaxes each structure, and our own scripts compare their energies. A gas is taken as a solid, with a fixed correction to r²SCAN's gas in the potentials that learned that functional."}, "notes": ["potential | learned from | space group | volume (Å³ per atom) | formation energy (eV per atom) | height above the lowest mixture (meV per atom)", "Fixed settings of the potentials' relaxations of a crystal and its competing phases, unless a run says otherwise: BFGS moves the atoms and the cell together, in steps of up to 0.15 Å, until the forces are under 0.003 eV/Å or ten energies in a row lie within 0.04 meV per atom. It stops after 300 steps, or fewer in a cell of over 20 atoms, and has then settled only if its energy moved by under 2 meV per atom in the last fifth of those steps."], "values": {"volume_in_a_learned_potential_at_its_own_relaxed_structure_in_Å³_per_atom": 18.41, "formation_energy_in_a_learned_potential_at_its_own_relaxed_structures_in_eV_per_atom": -0.148, "energy_above_competing_phases_in_a_learned_potential_at_its_own_relaxed_structures_in_meV_per_atom": -28}, "structure": {"cell": {"a": 3.159, "c": 11.143}, "sites": [["Hf", "4e", 0, 0, 0.344], ["Cu", "2a", 0, 0, 0]], "relaxed_in": "r²SCAN", "starting_structure": "a measured one from the Crystallography Open Database"}, "notes_on_the_results": {"notes": ["Learned potentials relaxed the crystal again, with its symmetry kept, so the structure and all values here come from their relaxations and not from DFT's. They give no moments and no gap. This is PET-MAD's structure.", "Relaxed Hf₂Cu: space group I4/mmm, 3 atoms in the primitive cell, 18.41 Å³ per atom, 12.64 g/cm³", "{\"group\": \"I4/mmm\", \"cell\": {\"a\": 3.169, \"c\": 11.002}, \"sites\": [[\"Hf\", \"4e\", 0, 0, 0.3449], [\"Cu\", \"2a\", 0, 0, 0]]}", "Neighbours: Hf has 4 Cu at 2.82 Å and 9 Hf (4 at 3.06, 4 at 3.17 and 1 at 3.41 Å). Cu has 8 Hf at 2.82 Å and 4 Cu at 3.17 Å [distorted cuboctahedron].", "PET-MAD | r²SCAN | I4/mmm | 18.41 | −0.148 | −28", "PET-OMATPES | r²SCAN | I4/mmm | 18.45 | −0.150 | −26", "PET-OMat | PBE | I4/mmm | 18.69 | −0.163 | −36", "MACE-MPA-0 | PBE | I4/mmm | 18.82 | −0.164 | −38", "Each potential's energies are on its own scale. It relaxed the elements too, and the listed phases that were likeliest to compete: 5 compounds of other formulas. In PET-MAD the energy above these competing phases is −28 meV per atom, which is the height above the mixture.", "In PET-MAD, PET-OMATPES and MACE-MPA-0, the lowest mixture is 89% Hf₅Cu₃ (from Alexandria, space group P4/mmm) and 11% elemental Hf (space group P6_3/mmc), by atoms. In PET-OMat, it is 67% Hf₅Cu₃ (from Alexandria, space group P4/mmm) and 33% Hf₃Cu (from Alexandria, space group P4/mmm), by atoms.", "Relaxing the crystal took 8 steps in PET-MAD, 10 steps in PET-OMATPES (from PET-MAD's result), 10 steps in PET-OMat and 11 steps in MACE-MPA-0."]}, "run_times": {"this_calculation": ["The learned potentials MACE-MPA-0, PET-MAD, PET-OMat and PET-OMATPES, relaxation in each, 10 runs: from 15 s (3 atoms) to 33 s (8 atoms) on 4 vCPUs, summing to 4.3 min."]}}